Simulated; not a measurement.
{"formula": "ZnGa2O4", "space_group": "Imma", "property": "point defect", "of": {"defect": "Cl on O's site", "site": ["O", "8i", 0.2352, 0.25, 0.9979]}, "method": {"name": "HSE06 supercell at one k-point, with the atoms held where r²SCAN left them after a search in PBEsol, and corrected for its size", "program": "VASP 6.6.1, with our DFT code for the band gap and the permittivities, and pydefect 0.10.1 for the correction"}, "notes": ["Charges from +1 to −1 were calculated, in a supercell of 84 atoms whose images lie 10.2 Å apart. There, at one mean-value k-point, away from Γ, VASP relaxed eleven defect structures with PBEsol, and then, with r²SCAN, the best at each charge that the defect held. A relaxation stops, often at its first step in the second functional, once it is predicted to gain under 4 meV more in the first or 8 meV in the second, and that gain is counted. One that runs out of steps may have up to 50 meV left. The size correction (after Kumagai and Oba) uses a static permittivity of 10.8 to 11.9 by axis. Of two sites it is on the one that is lowest at a charge of +1, by 0.05 eV in PBEsol. Its other charges were started only there, and on another site its levels may differ.", "Only the nearest neighbours are listed, so longer bonds may be left out.", "The remaining notes are on the crystal's structure and ground state.", "The gap of an oxide of Zn, Cd, In or tetravalent Sn in r²SCAN is often half the real one."], "caution": "Some of these results are doubtful; see the notes after them.", "structure": {"cell": {"a": 5.811, "b": 5.934, "c": 8.328}, "sites": [["Zn", "4c", 0.25, 0.25, 0.25], ["Ga", "4a", 0, 0, 0], ["Ga", "4e", 0, 0.25, 0.6347], ["O", "8h", 0, 0.005, 0.2354], ["O", "8i", 0.2352, 0.25, 0.9979]], "relaxed_in": "r²SCAN", "starting_structure": "a guess, made by putting other elements into another crystal's structure, and relaxing or resizing it with learned potentials"}, "values": {"host_band_gap_eV": 3.36, "stable_charges": [1, 0], "transition_levels": [{"charges": "+1/0", "above_valence_band_eV": 3.34, "below_conduction_band_eV": 0.03, "kind": "shallow donor"}]}, "ground_state": {"method": "r²SCAN", "program": "our DFT code", "energy_above_hull_meV_per_atom": 57, "magnetic_order": "none"}, "notes_on_the_results": {"notes": ["VASP then ran HSE06 on two of the defect's structures and on the perfect cell, with the atoms held. Those are the states that were stable in r²SCAN or might become so, and the hybrid hasn't tested any other charge. The valence-band top is the perfect cell's highest level, moved by r²SCAN's step from its k-point to the true top, and the gap of 3.4 eV is HSE06's by our DFT code.", "As the Fermi level rises through the gap, the defect's charge goes from +1 to 0. (+1/0) is shallow: no deeper state of its electron was found, and a hydrogen-like model with a calculated band mass of 0.26 free-electron masses binds it by roughly 0.027 eV. No negative state was found to be stable in the gap.", "Counting from the valence-band top, the study from r²SCAN's energies, in the same gap, has (+1/0) shallow, about 0.027 eV from the conduction-band bottom by a hydrogen-like model.", "At a charge of +1, it has 3 Ga at 2.30 to 2.41 Å and 1 Zn at 2.34 Å, where O had 3 Ga at 1.89 to 2.02 Å and 1 Zn at 2.10 Å, and lies 0.3 Å off the site.", "In HSE06 some of the charge is in a band at a charge of 0, so that state is left out.", "At a charge of −1 the extra electrons spread widely from each of the search's usual starting structures that settled in PBEsol, whose conduction band lies too low. So four distorted starting structures were relaxed again at a k-point where that band lies 0.91 eV higher. None gave a settled structure with those electrons localised in the gap. A DX centre isn't ruled out.", "These further numbers aren't settled. A state at a charge of 0 isn't counted, since some of the charge is in a band. If it is counted, then by HSE06's own states, at +1 and 0, (+1/0) lies 0.91 eV inside the conduction band. The energy of so spread an electron depends on the cell. At its one k-point, the perfect crystal's lowest empty level lies 1.15 eV above the conduction-band bottom, and the electron gains up to 0.15 eV by exchange with itself.", "A shallow level's depth isn't the hybrid's own, since the model takes its mass and permittivity from the study in r²SCAN. HSE06 often makes so wide a gap too narrow, by a few tenths of an eV or, in the widest, by over 2 eV, so levels may lie further from one edge or both than is given, and one just inside the true gap may be missed.", "The remaining notes are on the crystal's structure and ground state.", "The crystal lies 57 meV per atom above another structure of this formula, one from the Materials Project in space group Fd-3m."], "on_the_method": {"known_error": "Twenty donors' levels were 0.13 eV from measured ones on average, but the eight deeper than 0.1 eV were 0.3 off and the worst 1.2."}}, "run_times": {"this_property": ["Our DFT code, r²SCAN single point (14 atoms, 4×4×4 k-mesh): 8 s on 4 vCPUs (AMD EPYC).", "Our DFT code, HSE06 single point (14 atoms, 4×4×4 k-mesh): 16 s on 16 vCPUs (AMD EPYC).", "Our DFT code, r²SCAN single point with band energies (14 atoms, 5×5×5 k-mesh, bands at 4 k-points): 12 s on 4 vCPUs (AMD EPYC).", "Our DFT code, r²SCAN DFPT Γ-point phonons, permittivity and Born charges with their ground state (14 atoms, 5×5×5 k-mesh, further k-points of its own for the field's response): 43 s on 16 vCPUs (AMD EPYC).", "pydefect, finite-size charge corrections, 12 runs: 2 to 3 s each on 4 vCPUs, summing to 26 s.", "Its runs, timed or not, include those on the perfect crystal, and the semilocal search for the defect's structures."]}}